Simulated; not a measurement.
{"fragment": "Ir(CH2CHCH2)2(CH2CCH2)", "formula": "IrC9H14", "face": "IrSi(011)", "about": "Part of a network of reactions for the thermal atomic layer deposition of IrSi on itself. The slab was cut from the crystal at rev-vdW-DF2's lattice (a = 5.556, b = 3.295, c = 6.265 Å), and is 7.4 Å thick, with its lowest 50% of atoms held and Si outermost. In rev-vdW-DF2 it had the lowest surface energy, by only 1 to 3%, of 38 endings of 9 low-index faces that aren't polar, each in its smallest cell, at chemical potentials midway between those of the film's equilibria with its two neighbouring solids. In rev-vdW-DF2's tests of this slab with Cl, CO and an adatom, a finer k-mesh than the energies' moved an energy of adsorption by up to 0.03 eV (1.6%), and more held layers by 0.07 eV (4.1%), where the percentages are of those energies' mean size.", "method": "Plane-wave PAW DFT. rev-vdW-DF2 made the structures and vibrations, from starts that learned potentials proposed, and r²SCAN+rVV10, optB88-vdW and RPBE are single points on those structures. optB88-vdW is close kin to rev-vdW-DF2, so their agreement shows little, and RPBE has no dispersion, so it binds large fragments too weakly. A star marks what is adsorbed. Each fragment is alone in its cell on a clean face, where a film that grows is crowded and rough. Energies are electronic, with no zero-point energy unless they say so. The slab is Ir48Si48, with its lowest 48 atoms held, in a cell of 1.57 nm² by 25 Å, with a dipole correction. Its k-mesh is 2×2 shifted for structures and 2×2 shifted for energies, which are extrapolated from a Gaussian smearing of 0.2 eV. Each energy had a search for lower electronic states. rev-vdW-DF2's also tested for a magnet, and the other methods have spin only where it found one. Free molecules and solids were relaxed in rev-vdW-DF2 too, in cells and meshes of their own, and each method has one cutoff for them and the slab. Atoms count as bonded within 1.22 times the sum of their covalent radii plus 0.1 Å, and hollows of different stacking aren't told apart. Wavenumbers are with the slab held still, so by the reduced mass the stretch of a bond to one of its atoms is too low, by up to about half where that atom is much the lighter.", "search": "The learned potential PET-MAD relaxed 112 starts, which were made by docking it at random sites. It then tried 96 changes to the lowest. Another learned potential relaxed 144 more starts. DFT relaxed 5 of the proposed structures. Its state came from none of those searches' starts, but from a second search or a saddle's descent.", "known_errors": ["Against 9 binding energies of H, O and small molecules on Ru, Rh and Ir, derived from measurements, the mean absolute error was 0.33 eV (29% of the mean size) in rev-vdW-DF2, 0.49 (43%) in r²SCAN+rVV10, 0.33 (29%) in optB88-vdW and 0.29 (25%) in RPBE. In rev-vdW-DF2, all of them were too strong. RPBE's error is mostly that of NH₃ and two alkanes, which it binds too weakly or not at all. In rev-vdW-DF2, 7 differences between them of over 0.2 eV (0.61 on average) were 25% off, and 100% had the right sign. So rev-vdW-DF2 missed our pass mark (0.2 eV and 25%, with differences under 50% off and 85% right in sign). Trends between faces are barely tested. No measured case had a halogen, a precursor or a large ligand, or was on Mo or a compound.", "In all 26 whole reactions that were checked against tabulated enthalpies (of metal halides, carbonyls and RuO₄), all four methods put the way from the gaseous precursor to the film too far uphill, by a mean 1.6 to 1.9 eV a molecule (47% to 57% of the mean size). Their spread doesn't show this error, and how it's shared among the steps is unknown.", "A random 75 early fragments were searched again, about three times as hard and from another seed. In rev-vdW-DF2 that found a state over 0.1 eV lower (3% of a mean formation energy) in 6 of them, by at most 0.8 eV. The larger ones among them had had about 50 to 65 starts on PET-MAD, where later ones have 112."], "first_starts_that_became_something_else_on_PET-MAD": {"Ir(CH2CHCH2)(CH2CCH2)* + CH2CHCH2*": 3, "Ir(CH2CHCH2)(CH2CCH2)* + CH2CCH2* + H*": 1}, "formation_energy_eV": {"reaction": "Ir(solid) + 9 CH4(g) → Ir(CH2CHCH2)2(CH2CCH2)* + 11 H2(g)", "rev-vdW-DF2": 7.6, "r²SCAN+rVV10": 8.03, "optB88-vdW": 7.72, "RPBE": 10.84, "range": "3.24 eV, 38% of their mean size (0.43 eV without RPBE)", "signs": "agree"}, "in_rev-vdW-DF2": {"bonded": "Ir to 2 Ir and 1 Si; C to 1 Si (×4); C to 1 Ir (×2)", "bonds_to_the_slab_Å": {"Ir1–Ir(s)": [2.73, 2.82], "Ir1–Si(s)": [2.85], "C7–Si(s)": [1.93], "C10–Si(s)": [1.93], "C15–Si(s)": [1.92], "C18–Si(s)": [1.95], "C21–Ir(s)": [2.1], "C22–Ir(s)": [2.16]}, "own_bonds_Å": {"Ir1–C2": 2.16, "Ir1–C5": 2.16, "C2–C5": 1.42, "C5–C7": 1.51, "Ir1–C13": 2.1, "C10–C13": 1.52, "C13–C15": 1.55, "Ir1–C21": 2.1, "C18–C21": 1.52, "C21–C22": 1.5}, "bader_charge_e": -2.34, "bader_charges_e": {"Ir1": 0.35, "C2": -0.09, "C5": -0.08, "C7": -0.6, "C10": -0.61, "C13": -0.04, "C15": -0.63, "C18": -0.58, "C21": -0.18, "C22": -0.11}, "work_function_eV": {"clean": 4.95, "with_it": 4.28}, "d_band_centre_of_the_bonded_atoms_when_clean_eV": -2.1, "largest_move_of_a_slab_atom_Å": 0.31, "poses_and_their_eV_above_it_on_the_structures_mesh": [["Ir to 2 Ir and 1 Si; C to 1 Si (×4); C to 1 Ir (×2)", 0.0], ["Ir to 2 Ir; C to 1 Si (×3); C to 1 Ir; C to 1 Ir and 1 Si", 0.27], ["Ir to 3 Ir and 2 Si; C to 1 Si (×3); C to 1 Ir (×3)", 0.51], ["Ir to 3 Ir; C to 1 Si (×4); C to 1 Ir", 0.61], ["Ir to 2 Ir; C to 1 Si (×4); C to 1 Ir", 0.61]], "structure_Å": "Ir1 0.00 0.00 1.41; C2 0.83 -0.16 3.39; H3 0.05 -0.22 4.15; H4 1.60 0.59 3.61; C5 1.19 -1.31 2.65; H6 0.56 -2.21 2.76; C7 2.58 -1.58 2.15; H8 2.87 -2.63 2.38; H9 3.32 -0.93 2.64; C10 -2.48 1.25 2.00; H11 -2.09 2.05 2.65; H12 -3.59 1.26 2.09; C13 -1.87 -0.09 2.37; H14 -1.68 -0.12 3.45; C15 -2.67 -1.37 2.04; H16 -3.61 -1.33 2.63; H17 -2.13 -2.26 2.40; C18 0.59 3.19 1.91; H19 1.28 3.55 2.69; H20 -0.44 3.22 2.28; C21 0.99 1.85 1.31; C22 2.47 1.62 1.27; H23 2.85 0.96 2.06; H24 2.99 2.59 1.38; Ir(s) -1.29 -0.64 -1.02; Ir(s) 0.34 1.72 -0.68; Si(s) -2.03 1.55 0.15; Si(s) 2.76 -1.48 0.24; Si(s) -3.12 -1.72 0.20; Si(s) 0.53 4.15 0.21; Ir(s) 2.97 0.85 -0.68"}, "run_times": ["a search for a fragment's poses with the learned potential PET-MAD (120 atoms): 1,769 s on 16 vCPUs (Intel Xeon).", "relaxations with a learned potential, and not DFT (120 atoms): 29 s on one shared H100.", "rev-vdW-DF2 relaxation of a slab, 6 runs (96 to 120 atoms): 55 to 603 s each on 16 vCPUs (AMD EPYC, Intel Xeon).", "rev-vdW-DF2 single point on a slab, with a search for lower electronic states, 3 runs (96 to 120 atoms): 29 to 282 s each on 16 vCPUs (AMD EPYC).", "r²SCAN+rVV10 single point on a slab, with a search for lower electronic states, 2 runs (96 to 120 atoms): 116 to 219 s each on 16 vCPUs (AMD EPYC, Intel Xeon).", "optB88-vdW single point on a slab, with a search for lower electronic states, 2 runs (96 to 120 atoms): 31 to 99 s each on 16 vCPUs (AMD EPYC, Intel Xeon).", "RPBE single point on a slab, with a search for lower electronic states, 2 runs (96 to 120 atoms): 21 to 26 s each on 16 vCPUs (AMD EPYC).", "rev-vdW-DF2 force constants of an adsorbate by finite differences in the DFT code, 4 runs (120 atoms): 896 to 1,366 s each on 16 vCPUs (AMD EPYC, Intel Xeon)."]}